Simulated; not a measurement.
{"formula": "CaZr2TeO8", "space_group": "Cmmm", "property": "point defect", "of": {"defect": "Nb on Zr's site"}, "method": {"name": "HSE06 supercell at one k-point, with the atoms held where r²SCAN left them after a search in PBEsol, and corrected for its size", "program": "VASP 6.6.1, with our DFT code for the band gap and the permittivities, and pydefect 0.10.1 for the correction"}, "notes": ["Charges from +1 to −1 were calculated, in a supercell of 48 atoms whose images lie 9.5 Å apart. There, at one mean-value k-point, away from Γ, VASP relaxed eleven defect structures with PBEsol, and then, with r²SCAN, the best at each charge that the defect held. A relaxation stops, often at its first step in the second functional, once it is predicted to gain under 4 meV more in the first or 8 meV in the second, and that gain is counted. One that runs out of steps may have up to 50 meV left. The size correction (after Kumagai and Oba) uses a static permittivity of 15.9 to 19.2 by axis.", "Where Nb has a partly filled d or f shell, its levels are less sure, since its structures and spins come from semilocal functionals, and a hybrid too can misplace such a shell.", "Only the nearest neighbours are listed, so longer bonds may be left out.", "The remaining notes are on the crystal's structure and ground state.", "The gap in r²SCAN is typically 20 to 30% too narrow, by our tests."], "caution": "Some of these results are doubtful; see the notes after them.", "structure": {"cell": {"a": 6.759, "b": 6.889, "c": 6.605}, "sites": [["Ca", "2a", 0, 0, 0], ["Zr", "4l", 0, 0.5, 0.2442], ["Te", "2d", 0, 0, 0.5], ["O", "4i", 0, 0.3204, 0], ["O", "4j", 0, 0.285, 0.5], ["O", "8o", 0.195, 0, 0.2894]], "relaxed_in": "r²SCAN", "starting_structure": "a calculated one from the Alexandria database"}, "values": {"host_band_gap_eV": 3.94, "stable_charges": [1, -1], "transition_levels": [{"charges": "+1/-1", "above_valence_band_eV": 2.98, "below_conduction_band_eV": 0.96}]}, "ground_state": {"method": "r²SCAN", "program": "our DFT code", "energy_above_hull_meV_per_atom": 63, "magnetic_order": "none"}, "notes_on_the_results": {"notes": ["VASP then ran HSE06 on four of the defect's structures and on the perfect cell, with the atoms held. Those are the states that were stable in r²SCAN or might become so, with any other spin that lay lowest in PBEsol but that neither of the two could hold, and the hybrid hasn't tested any other charge. The valence-band top is the perfect cell's highest level, moved by r²SCAN's step from its k-point to the true top, and the gap of 3.9 eV is HSE06's by our DFT code. These values leave out spin–orbit coupling, which hardly changes the ground state's gap.", "As the Fermi level rises through the gap, the defect's charge goes from +1 to −1. (+1/−1) lies 2.98 eV above the valence-band top and 0.96 eV below the conduction-band bottom. It takes more than one electron at once (negative U), and there the charge 0 lies 0.41 eV higher.", "Counting from the valence-band top, the study from r²SCAN's energies, in the same gap, has (+1/0) at 3.07 eV; (0/−1) at 3.09 eV. That study's energy at a charge of 0 isn't plain r²SCAN's, whose self-interaction tends to spread a carrier. The trapped electron's energy is taken from its orbital, as calculated in the same structure without that carrier. Not all of that study's levels are settled.", "At a charge of +1, it has 6 O at 1.94 to 2.16 Å, where Zr had 6 O at 2.03 to 2.25 Å. At a charge of −1, it has 6 O at 1.90 to 2.20 Å, where Zr had 6 O at 2.03 to 2.25 Å.", "With self-interaction taken out, the study in r²SCAN traps an electron 0.87 eV from the conduction-band bottom, at a charge of 0. Methods can differ by half an eV or more on such a carrier, even on one structure.", "HSE06 often makes so wide a gap too narrow, by a few tenths of an eV or, in the widest, by over 2 eV, so levels may lie further from one edge or both than is given, and one just inside the true gap may be missed."], "on_the_method": {"known_error": "Twenty donors' levels were 0.13 eV from measured ones on average, but the eight deeper than 0.1 eV were 0.3 off and the worst 1.2."}}, "run_times": {"this_property": ["Our DFT code, r²SCAN single point (12 atoms, 72 k-points): 8 s on 4 vCPUs (Intel Xeon).", "Our DFT code, HSE06 single point (12 atoms, 64 k-points): 36 s on 16 vCPUs (Intel Xeon).", "Our DFT code, r²SCAN single point with band energies (12 atoms, 108 k-points, bands at 4 k-points): 10 s on 4 vCPUs (Intel Xeon).", "Our DFT code, r²SCAN DFPT Γ-point phonons, permittivity and Born charges with their ground state (12 atoms, 72 k-points, further k-points of its own for the field's response): 27 s on 16 vCPUs (AMD EPYC).", "pydefect, finite-size charge corrections, 18 runs: 2 to 4 s each on 4 vCPUs (AMD EPYC), summing to 47 s.", "Its runs, timed or not, include those on the perfect crystal, and the semilocal search for the defect's structures."]}}